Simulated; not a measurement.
{"formula": "LuH2", "space_group": "Fm-3m", "property": "sound speeds, the Debye temperature, and rough estimates of the thermal conductivity", "method": {"name": "Christoffel's equation for sound, starting from the crystal as relaxed in BEEF-vdW", "program": "VASP 6.6.1", "run_in": "BEEF-vdW", "by_quantity": ["Debye temperature, longitudinal speed of sound, transverse speed of sound: BEEF-vdW, from the elastic constants"], "in_general": "The elastic constants, from strained cells in the ground state's own method, give the speeds and the Debye temperature. Cahill's model gives the conductivity of a glass, and Slack's formula a rough one for the crystal, with no scattering calculated and the anharmonicity guessed from Poisson's ratio. In our test on 51 measured crystals, with r²SCAN's elastic constants, Slack's was typically off by a factor of 2.6, either way. The ground state's own program gives the stresses. Our own scripts fit the elastic constants to them, and apply the published formulas."}, "values": {"longitudinal_sound_speed_of_a_polycrystal_in_km/s": 4.26, "shear_sound_speed_of_a_polycrystal_in_km/s": 2.52, "Debye_mean_of_the_sound_speeds_in_km/s": 2.77, "highest_sound_speed_in_any_direction_in_km/s": 4.53, "lowest_sound_speed_in_any_direction_in_km/s": 2.1, "acoustic_impedance_of_a_polycrystal_in_MRayl": 39.1, "Debye_temperature_from_the_elastic_constants_in_K": 375, "least_lattice_thermal_conductivity_at_300_K_by_Cahill's_model_in_W/(m_K)": 0.97, "lattice_thermal_conductivity_at_300_K_by_Slack's_formula_in_W/(m_K)": null}, "structure": {"cell": {"a": 5.038}, "sites": [["Lu", "4a", 0, 0, 0], ["H", "8c", 0.25, 0.25, 0.25]], "relaxed_in": "BEEF-vdW", "starting_structure": "a measured one from the Crystallography Open Database"}, "notes_on_the_results": {"notes": ["Sound, from the elastic constants by VASP's BEEF-vdW: in a polycrystal 4.26 km/s lengthwise and 2.52 in shear, from a bulk modulus of 88.6 GPa, a shear modulus of 58.6 GPa and a density of 9.19 g/cm³. Its acoustic impedance is 39.1 MRayl.", "The three waves' speeds in km/s are 3.94, 2.86 and 2.86 along a. Over all directions they range from 2.10 to 4.53.", "Debye temperature: 375 K, from a mean speed of 2.77 km/s, which is over the single crystal's directions and weights the slowest waves most.", "Cahill's model gives 0.97 W/(m K) at 300 K for the conductivity that its lattice would have as a glass, which is roughly the least that it could have.", "In BEEF-vdW it is a metal, whose electrons carry and scatter heat, so Slack's estimate is left out."]}, "run_times": {"this_calculation": ["The learned potential PET-OMat, finite-difference Hessian to precondition DFT's relaxation, 2 runs (3 atoms): 6 to 7 s each on 4 vCPUs (Intel Xeon).", "VASP, BEEF-vdW relaxation in a fixed cell for the elastic constants, 2 runs (3 atoms, 21×21×21 k-mesh): 3.7 min (2 steps) and 4.5 min (3 steps) on 16 vCPUs (AMD EPYC).", "Together these used 2.2 vCPU-hours."]}}